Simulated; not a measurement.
{"formula": "KCdPS4", "space_group": "P2_1/m", "property": "relaxed structure and formation energy", "method": {"name": "r²SCAN+rVV10", "program": "dft"}, "notes": ["A learned potential took the relaxation's first steps, and DFT finished it. No distortion of lower symmetry was looked for, except any that an order of spins or orbitals brings, so the crystal may be unstable against one.", "The hull is built from a list of measured and predicted phases of these elements, in the same method. Most of those were relaxed by a learned potential and then loosely by DFT, which in a few left the potential's cell as it was.", "A label such as S1 counts that element's sites, in the structure's order.", "The formation energy is relative to bcc K, hcp Cd, black P (measured enthalpies usually start from red P or else from white P, which lies higher) and orthorhombic S₈.", "Our list of phases has no other structure of this formula, so none was compared.", "The gap in r²SCAN+rVV10 is typically 20 to 30% too narrow, by our tests."], "structure": {"cell": {"a": 6.232, "b": 6.679, "c": 8.301, "beta": 107.14}, "sites": [["K", "2e", 0.2595, 0.25, 0.0647], ["Cd", "2e", 0.2296, 0.25, 0.5457], ["P", "2e", 0.7856, 0.25, 0.6744], ["S", "2e", 0.5813, 0.25, 0.433], ["S", "2e", 0.5979, 0.25, 0.8366], ["S", "4f", 0.0017, 0.0088, 0.7145]], "relaxed_in": "r²SCAN+rVV10", "before_relaxation": {"source": "a calculated one from the Alexandria database", "space_group": "P2_1/m", "cell": {"a": 6.284, "b": 6.836, "c": 8.61, "beta": 106.89}, "sites": [["K", "2e", 0.2502, 0.25, 0.0656], ["Cd", "2e", 0.2261, 0.25, 0.5481], ["P", "2e", 0.7876, 0.25, 0.6772], ["S", "2e", 0.5745, 0.25, 0.4459], ["S", "2e", 0.6156, 0.25, 0.8428], ["S", "4f", 0.0049, 0.0137, 0.7097]]}}, "values": {"formation_energy_eV_per_atom": -0.786, "energy_above_hull_meV_per_atom": 7, "cohesive_energy_eV_per_atom": 3.37, "band_gap_eV": 2.44, "gap_is_direct": false, "least_direct_gap_eV": 2.5, "density_g_per_cm3": 3.13, "volume_Å3_per_atom": 23.58, "magnetic_order": "none", "dimensions_of_bonding": 3, "is_polar": false, "nearest_neighbours_Å": {"P–S": 2.03, "Cd–S": 2.62, "K–S": 3.12}, "neighbours": {"K": "8 S at 3.12 to 3.49 Å [1 more S at 4.00 Å]", "Cd": "6 S at 2.62 to 2.81 Å [CdS₆ trigonal prism]", "P": "4 S (2 at 2.03 and 2 at 2.06 Å)", "S1": "1 P at 2.03 Å, 1 Cd at 2.62 Å (P–S–Cd 90°) and 1 K at 3.12 Å", "S2": "1 P at 2.03 Å, 1 Cd at 2.80 Å (P–S–Cd 85°) and 3 K (1 at 3.22 and 2 at 3.49 Å)", "S3": "1 P at 2.06 Å, 2 Cd at 2.78 and 2.81 Å and 2 K at 3.28 and 3.30 Å"}, "shortest_distances_of_other_pairs_Å": {"K–P": 3.69}, "lowest_mixture_of_other_formulas": [{"formula": "K2P2S6", "space_group": "Immm", "share_of_atoms": 0.714, "formation_energy_eV_per_atom": -0.796, "structure_is_from": "the Materials Project"}, {"formula": "CdS", "space_group": "P6_3mc", "share_of_atoms": 0.286, "formation_energy_eV_per_atom": -0.786, "structure_is_from": "the Materials Project"}], "energy_above_that_mixture_meV_per_atom": 7}, "notes_on_the_results": {"notes": ["Through its 6 S, Cd shares edges with 2 Cd and 2 P, and corners with 2 P. Through its 4 S, P shares edges with 2 Cd, and corners with 2 Cd. That count leaves out K.", "No moments survive from a start with parallel spins.", "The band gap is indirect, from a point near k = (0.57, 0, −0.32) to Γ. The least direct gap lies at Γ. Here k is in the reciprocal axes of the conventional cell."], "on_the_method": {"known_error": "On compounds with a large volume per atom in our tests, it missed measured formation enthalpies by 0.06 eV per atom and volumes by 1.7% on average. Its competing phases and elements may have used any of our builds. Put on one zero, their energies agreed within 0.13 meV per atom in nine of ten, but about one magnetic run in fifty ended in another state."}}, "run_times": {"relaxation_and_ground_state": ["The learned potential PET-MAD, first guess at the structure, which DFT may not use (14 atoms): 16 s on 4 vCPUs (Intel Xeon).", "r²SCAN+rVV10 single point (14 atoms, 30 k-points, spin-polarised): 22 s on 4 vCPUs (Intel Xeon).", "r²SCAN+rVV10 single point (14 atoms, 120 k-points): 15 s on 16 vCPUs (Intel Xeon).", "r²SCAN+rVV10 relaxation (14 atoms, 30 k-points, 7 steps): 10 s on 16 vCPUs (Intel Xeon).", "r²SCAN+rVV10 single point with band energies, 2 runs (14 atoms, 30 k-points): 8 s (bands at 87 k-points) and 12 s (bands at 34 k-points) on 16 vCPUs (Intel Xeon).", "Together these used 15 vCPU-minutes."]}}